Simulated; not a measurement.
{"formula": "ZrTi2Ni9", "space_group": "R3m", "property": "plasma frequency and Fermi velocity", "method": {"name": "r²SCAN", "program": "The DFT code and BoltzTraP2 26.3.1", "known_error": "In our tests on 28 metals, its plasma frequencies missed the measured ones by 13% in the median and were mostly too high, most of all in the magnets Fe and FeSn, at 1.7 and 2.6 times the measured."}, "notes": ["BoltzTraP2 interpolated the bands from 165 irreducible k-points. The sums over the Fermi surface are at 300 K, without spin–orbit coupling. The plasma frequency is Drude's, unscreened. All electrons are taken to have one mean free path λ, which isn't calculated. Correlations that make electrons heavier are left out."], "structure": {"cell": {"a": 5.124, "c": 18.792}, "sites": [["Zr", "3a", 0, 0, 0], ["Ti", "3a", 0, 0, 0.2198], ["Ti", "3a", 0, 0, 0.4375], ["Ni", "9b", 0.1585, 0.8415, 0.778], ["Ni", "9b", 0.1631, 0.8369, 0.5511], ["Ni", "9b", 0.1733, 0.8267, 0.33]], "relaxed_in": "r²SCAN", "starting_structure": "a calculated one from the Materials Project"}, "values": {"plasma_frequency_eV": 2.22, "rms_fermi_velocity_1e5_m_per_s": 2.6, "resistivity_times_mean_free_path_1e-16_ohm_m2": 37.7, "lowest_plasma_frequency_eV": 2.1, "highest_plasma_frequency_eV": 2.44, "resistivity_times_mean_free_path_along_best_axis_1e-16_ohm_m2": 24.5, "resistivity_times_mean_free_path_along_worst_axis_1e-16_ohm_m2": 51.6}, "ground_state": {"method": "r²SCAN", "program": "dft", "energy_above_hull_meV_per_atom": 19, "magnetic_order": "none"}, "notes_on_the_results": {"notes": ["The plasma frequency is 2.10 eV in the ab plane and 2.44 along c, with a root mean square of 2.22. On their own k-mesh, these sums have 0.33 states per eV and atom at the Fermi level.", "The resistivity times λ is 51.6 × 10⁻¹⁶ Ω m² in the ab plane and 24.5 along c, with a harmonic mean of 37.7."]}, "run_times": {"this_property": ["r²SCAN single point with band energies (12 atoms, 320 k-points, bands at 72 k-points): 49 s on 4 vCPUs (Intel Xeon).", "r²SCAN single point with band energies, 2 runs (12 atoms, 320 k-points): 23 s (bands at 165 k-points) and 46 s (bands at 320 k-points) on 16 vCPUs (Intel Xeon).", "BoltzTraP2, band interpolation and Boltzmann transport, 2 runs (12 atoms, 8 bands): 4 s (72 irreducible k-points) and 6 s (165 irreducible k-points) on 4 vCPUs (AMD EPYC).", "Together these used 22 vCPU-minutes."]}}